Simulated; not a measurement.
{"formula": "MgSiP2", "space_group": "Pna2_1", "property": "quasiparticle band gap", "method": {"name": "G₀W₀ from r²SCAN, without phonons or spin–orbit coupling", "program": "dft", "known_error": "In our tests on 44 semiconductors without heavy atoms, none an oxide, G₀W₀ from r²SCAN missed the measured band gap by 0.15 eV on average, and was more often too wide."}, "notes": ["The DFT code gives the quasiparticle levels, and our own scripts extrapolate them in plane waves and k-points and interpolate them onto a denser mesh of k-points.", "Coordinates of k are in the reciprocal axes of the conventional cell."], "caution": "Some of these results are doubtful; see the notes after them.", "values": {"band_gap_eV": 2.86, "gap_type": "indirect", "valence_top_at": "Γ", "conduction_bottom_at": "zone-boundary point k = (0.5, 0, 0)", "least_direct_gap_eV": 3.01, "least_direct_gap_at": "Γ", "numerical_error_eV": 0.07, "quasiparticle_weight_at_valence_top": 0.76, "quasiparticle_weight_at_conduction_bottom": 0.79, "gap_between_the_same_states_in_r²SCAN_eV": 2.14, "gap_between_the_same_states_with_bare_exchange_eV": 7.7}, "measured": ["Measured on MgSiP2 (chalcopyrite, I-42d): band gap 2.34 eV (UV-vis-NIR transmittance).", "Measured on MgSiP2 (chalcopyrite, I-42d): band gap 2.03 eV (298 K, pseudodirect, E perpendicular to c, photoconductivity).", "Measured on MgSiP2 (chalcopyrite, I-42d): band gap 2.03 eV."], "structure": {"cell": {"a": 6.574, "b": 8.04, "c": 6.349}, "sites": [["Mg", "4a", 0.0881, 0.1205, 0], ["Si", "4a", 0.0694, 0.626, 0.0038], ["P", "4a", 0.0524, 0.6072, 0.3593], ["P", "4a", 0.1029, 0.1458, 0.3997]], "relaxed_in": "r²SCAN", "starting_structure": "a calculated one from the Alexandria database"}, "ground_state": {"method": "r²SCAN", "program": "dft", "energy_above_hull_meV_per_atom": 0, "band_gap_eV": 2.12, "magnetic_order": "none"}, "notes_on_the_results": {"notes": ["Those differ slightly, which adds to the error of any difference between the runs, and can by itself fail a check.", "On 16 k-points, with the screening and the empty bands cut off at 100 eV, G₀W₀'s gap is an unconverged 2.69 eV. Extrapolating the mesh, from 8 and 16 points, changes that by +0.03 eV. Extrapolating the basis, by runs with harder PAW files and cutoffs of up to 260 eV on a coarser mesh, and by a remainder that is fitted to higher cutoffs in small cells, changes it by +0.14 eV. The numerical error is about ±0.07 eV, mostly from the basis."]}, "run_times": {"this_property": ["G₀W₀@r²SCAN quasiparticle energies with their ground state, 3 runs (16 atoms, 810 bands, 100 eV screening cutoff): from 15 s (2 k-points) to 2.1 min (16 k-points) on 4 vCPUs (AMD EPYC), summing to 3.4 min.", "G₀W₀@r²SCAN quasiparticle energies with their ground state, 2 runs (16 atoms, 2 k-points): 1.8 min (868 bands, 105 eV screening cutoff) and 7.0 min (1,663 bands, 165 eV screening cutoff) on 4 vCPUs (AMD EPYC).", "G₀W₀@r²SCAN quasiparticle energies with their ground state (16 atoms, 2 k-points, 3,242 bands, 260 eV screening cutoff): 8.9 min on 16 vCPUs (AMD EPYC).", "r²SCAN single point with band energies (16 atoms, 36 k-points, bands at 2 k-points): 13 s on 4 vCPUs (AMD EPYC).", "Together these used 3.2 vCPU-hours."]}}